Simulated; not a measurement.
{"formula": "NaLiHSiB3O8", "space_group": "P2_1/c", "property": "the elastic constants, and the bulk, shear and Young's moduli, in a hybrid", "method": {"name": "small strains in a hybrid, starting from the crystal as relaxed in HSEsol", "program": "dft", "run_in": "HSEsol", "as_run": ["The DFT code strained the relaxed crystal in HSEsol. Its stresses are corrected for a coarse k-mesh by runs of r²SCAN."], "in_general": "The crystal is strained slightly along each independent direction, in the hybrid that relaxed it and its own magnetic order. Each cell's atoms are relaxed on a coarse k-mesh, and r²SCAN's change of stress on a fine one corrects for that, except in a magnetic or correlated insulator, or where a strain nearly closes r²SCAN's gap. The moduli are Hill's means at 0 K. The DFT code relaxes the crystal and each strained cell's atoms, and gives the stresses. Our own scripts combine them and fit the constants."}, "notes": ["The DFT code strained the relaxed crystal in HSEsol. Its stresses are corrected for a coarse k-mesh by runs of r²SCAN."], "structure": {"cell": {"a": 6.718, "b": 13.76, "c": 7.655, "beta": 124.38}, "sites": [["Na", "4e", 0.0242, 0.0084, 0.2429], ["Li", "4e", 0.4581, 0.1994, 0.1258], ["H", "4e", 0.3007, 0.6146, 0.0532], ["Si", "4e", 0.0467, 0.747, 0.7109], ["B", "4e", 0.2294, 0.1523, 0.6807], ["B", "4e", 0.3218, 0.65, 0.5852], ["B", "4e", 0.4593, 0.0057, 0.7137], ["O", "4e", 0.0242, 0.1537, 0.7027], ["O", "4e", 0.1283, 0.6584, 0.3619], ["O", "4e", 0.1838, 0.2233, 0.5195], ["O", "4e", 0.2445, 0.0529, 0.6147], ["O", "4e", 0.2771, 0.7147, 0.711], ["O", "4e", 0.3224, 0.5466, 0.6455], ["O", "4e", 0.4499, 0.1739, 0.8794], ["O", "4e", 0.4594, 0.5914, 0.1668]], "relaxed_in": "HSEsol", "starting_structure": "a measured one from the Crystallography Open Database"}, "values": {"bulk_modulus_in_GPa": 57, "shear_modulus_in_GPa": 38, "Young's_modulus_in_GPa": 93}, "notes_on_the_results": {"notes": ["Elastic constants in GPa (atoms relaxed under strains of about 1%, x along a and y in the plane of a and b): C₁₁ = 121, C₁₂ = 26.6, C₁₃ = 9.8, C₂₂ = 111, C₂₃ = 42.5, C₃₃ = 131, C₄₄ = 35.1, C₅₅ = 44.8, C₆₆ = 30.4, C₁₅ = 5.5, C₂₅ = 3.6, C₃₅ = 16.2, C₄₆ = 13.5.", "A polycrystal, by Hill's mean: bulk modulus 57.0 GPa, shear modulus 38.0 GPa, Young's modulus 93.3 GPa, Poisson's ratio 0.23.", "Held at HSEsol's lattice and not its own, and with its atoms relaxed, r²SCAN gives a bulk modulus of 61.1 GPa and a shear modulus of 38.4 GPa."]}, "run_times": {"this_calculation": ["r²SCAN relaxation in a fixed cell for the elastic constants, 9 runs (60 atoms, 40 k-points): from 34 s to 85 s (both of those: 7 steps) on 16 vCPUs, summing to 7.9 min.", "HSEsol relaxation in a fixed cell for the elastic constants, 8 runs (60 atoms, 6 k-points): from 5.7 min (6 steps) to 15 min (10 steps) on 16 vCPUs, summing to 86 min.", "r²SCAN single point for the elastic constants, 8 runs (60 atoms, 6 k-points): 14 to 15 s each on 4 vCPUs (AMD EPYC), summing to 1.9 min.", "r²SCAN single point for the elastic constants, 8 runs (60 atoms, 40 k-points): 11 to 22 s each on 16 vCPUs, summing to 2.3 min.", "Together these used 26 vCPU-hours."]}}